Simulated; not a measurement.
{"formula": "CuAlS2", "space_group": "P-4m2", "property": "point defect", "of": {"defect": "interstitial Al"}, "method": {"name": "HSE06 supercell at one k-point, with the atoms held where r²SCAN left them after a search in PBEsol, and corrected for its size", "program": "VASP 6.6.1, with our DFT code for the band gap and the permittivities, and pydefect 0.10.1 for the correction"}, "notes": ["Charges from +3 to −3 were calculated, in a supercell of 48 atoms whose images lie 9.9 Å apart. There, at one mean-value k-point, away from Γ, VASP relaxed 18 defect structures with PBEsol, and then, with r²SCAN, the best at each charge that the defect held. A relaxation stops, often at its first step in the second functional, once it is predicted to gain under 4 meV more in the first or 8 meV in the second, and that gain is counted. One that runs out of steps may have up to 50 meV left. The size correction (after Kumagai and Oba) uses a static permittivity of 7.7 to 8.2 by axis.", "Each charge's spin was chosen at a k-point that splits degenerate levels, and in PBEsol unless another came close there, so a higher one may be the true one. Only its likeliest places were calculated, so a lower one may have been missed. Only the nearest neighbours are listed, so longer bonds may be left out.", "The remaining notes are on the crystal's structure and ground state.", "r²SCAN puts Cu's and Ag's filled d levels too high, so such a compound's gap is typically 0.6 to 1.1 eV too narrow, and can close."], "caution": "Some of these results are doubtful; see the notes after them.", "structure": {"cell": {"a": 3.709, "c": 5.326}, "sites": [["Cu", "1a", 0, 0, 0], ["Al", "1c", 0.5, 0.5, 0.5], ["S", "2g", 0, 0.5, 0.2529]], "relaxed_in": "r²SCAN", "starting_structure": "a calculated one from the Open Quantum Materials Database"}, "values": {"host_band_gap_eV": 2.76, "stable_charges": [3, 2, 1, -1], "further_charges_may_be_stable": true, "transition_levels": [{"charges": "+3/+2", "above_valence_band_eV": 0.36, "below_conduction_band_eV": 2.4}, {"charges": "+2/+1", "above_valence_band_eV": 0.62, "below_conduction_band_eV": 2.14}, {"charges": "+1/-1", "above_valence_band_eV": 2.23, "below_conduction_band_eV": 0.53}]}, "ground_state": {"method": "r²SCAN", "program": "our DFT code", "energy_above_hull_meV_per_atom": 13, "magnetic_order": "none"}, "notes_on_the_results": {"notes": ["VASP then ran HSE06 on seven of the defect's structures and on the perfect cell, with the atoms held. Those are the states that were stable in r²SCAN or might become so, and the hybrid hasn't tested any other charge. The valence-band top is the perfect cell's highest level, moved by r²SCAN's step from its k-point to the true top, and the gap of 2.8 eV is HSE06's by our DFT code.", "As the Fermi level rises through the gap, the defect's charge goes from +3 to +2, then +1, then −1. (+3/+2) lies 0.36 eV above the valence-band top and 2.40 eV below the conduction-band bottom. (+2/+1) lies 0.62 eV above the valence-band top and 2.14 eV below the conduction-band bottom. (+1/−1) lies 2.23 eV above the valence-band top and 0.53 eV below the conduction-band bottom. It takes more than one electron at once, but there the charge 0 lies 0.04 eV higher, so near that a negative U isn't shown.", "Counting from the valence-band top, the study from r²SCAN's energies, in the same gap, has (+3/+2) at 0.36 eV; (+2/+1) at 0.75 eV; (+1/0) at 2.17 eV; (0/−1) at 2.56 eV.", "At a charge of +3, it has 4 S at 2.30 Å and 4 Cu at 2.57 to 2.62 Å. At a charge of +2, with one unpaired electron and 48% of the atoms' spin on one Al and one Cu, it has 3 S at 2.25 to 2.42 Å and 2 Cu at 2.44 to 2.52 Å, and one Cu atom has moved 1.3 Å away from it. At a charge of +1, it has 3 S at 2.26 to 2.55 Å, 2 Cu at 2.44 to 2.59 Å and 2 Al at 2.62 Å, and one Cu atom has moved 1.2 Å away from it. At a charge of −1, it has 2 Al at 2.44 Å, 4 Cu at 2.57 to 2.62 Å and 4 S at 2.65 Å.", "HSE06 often makes so wide a gap too narrow, by a few tenths of an eV or, in the widest, by over 2 eV, so levels may lie further from one edge or both than is given, and one just inside the true gap may be missed.", "The remaining notes are on the crystal's structure and ground state.", "The crystal lies 13 meV per atom above another structure of this formula, a measured one (COD 9009930) in space group I-42d."], "on_the_method": {"known_error": "This sort of defect wasn't checked systematically, but donors' levels deeper than 0.1 eV were 0.3 eV from measured ones on average, and anion vacancies' 0.5 eV."}}, "run_times": {"this_property": ["Our DFT code, r²SCAN single point (4 atoms, 108 k-points): 5 s on 4 vCPUs (AMD EPYC).", "Our DFT code, HSE06 single point with band energies (4 atoms, 108 k-points, bands at 1 k-point): 11 s on 16 vCPUs (AMD EPYC).", "Our DFT code, r²SCAN single point with band energies (4 atoms, 256 k-points, bands at 4 k-points): 6 s on 4 vCPUs (AMD EPYC).", "Our DFT code, r²SCAN DFPT Γ-point phonons, permittivity and Born charges with their ground state (4 atoms, 192 k-points, further k-points of its own for the field's response): 41 s on 4 vCPUs (AMD EPYC).", "pydefect, finite-size charge corrections, 28 runs: 2 to 3 s each on 4 vCPUs, summing to 57 s.", "Its runs, timed or not, include those on the perfect crystal, and the semilocal search for the defect's structures."]}}